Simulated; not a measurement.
{"formula": "K2Ca3Si3O10", "space_group": "P-1", "property": "effective masses", "method": {"name": "r²SCAN without spin–orbit coupling or phonons, as the bare bands' conductivity masses, averaged over each edge's carriers at 300 K", "program": "The DFT code and BoltzTraP2 26.3.1", "known_error": "We have no test on bands as narrow as its holes', whose masses depend strongly on the functional, and whose real carriers often hop as small polarons, while in our tests the electrons' masses of 12 semiconductors were 8% off HSE06's."}, "notes": ["A carrier's mass is the harmonic mean over directions.", "The distance to the next band is the least at one k-point, among the states within 0.1 eV of the edge.", "Values are capped at 50 mₑ. A heavier mass is only rough, and the interpolation's noise can make it far too light.", "Coordinates of k are in the reciprocal axes of the conventional cell.", "The remaining notes are on the crystal's structure and ground state.", "The gap in r²SCAN is typically 20 to 30% too narrow, by our tests."], "values": {"electron_mass_mₑ": 0.53, "electron_masses_by_direction_mₑ": {"at 8° from [110]": 0.51, "at 27° from [1−10]": 0.52, "at 10° from c": 0.57}, "electron_density_of_states_mass_mₑ": 0.52, "effective_density_of_conduction_states_at_300_K_per_cm3": 9.4e+18, "conduction_bottom_at": "Γ", "distance_to_the_next_conduction_band_eV": 1.08, "hole_mass_mₑ": 5.6, "hole_masses_by_direction_mₑ": {"at 17° from the normal to the ac plane": 2.9, "at 17° from a": 5.3, "normal to the ab plane": "over 50"}, "hole_density_of_states_mass_mₑ": 5.4, "effective_density_of_valence_states_at_300_K_per_cm3": 3.1e+20, "valence_top_at": "zone-boundary point k = (0, 0.5, 0.5)", "distance_to_the_next_valence_band_eV": 0.13}, "structure": {"cell": {"a": 5.665, "b": 7.39, "c": 11.895, "alpha": 85.73, "beta": 80.53, "gamma": 88.41}, "sites": [["K", "2i", 0.1687, 0.4411, 0.3507], ["K", "2i", 0.2787, 0.5401, 0.875], ["Ca", "2i", 0.1726, 0.9713, 0.3609], ["Ca", "2i", 0.2093, 0.7447, 0.1251], ["Ca", "2i", 0.2696, 0.0039, 0.8427], ["Si", "2i", 0.2468, 0.2291, 0.0796], ["Si", "2i", 0.3406, 0.313, 0.6498], ["Si", "2i", 0.362, 0.7548, 0.59], ["O", "2i", 0.0812, 0.2386, 0.7043], ["O", "2i", 0.1068, 0.2164, 0.9697], ["O", "2i", 0.12, 0.8316, 0.5499], ["O", "2i", 0.1294, 0.07, 0.1751], ["O", "2i", 0.2123, 0.4333, 0.125], ["O", "2i", 0.3247, 0.537, 0.6356], ["O", "2i", 0.4198, 0.2457, 0.5208], ["O", "2i", 0.4647, 0.8537, 0.6862], ["O", "2i", 0.4641, 0.7504, 0.2693], ["O", "2i", 0.4666, 0.8113, 0.9604]], "relaxed_in": "r²SCAN", "starting_structure": "a measured one from the Crystallography Open Database"}, "ground_state": {"method": "r²SCAN", "program": "dft", "energy_above_hull_meV_per_atom": 0, "magnetic_order": "none"}, "notes_on_the_results": {"notes": ["Holes, whose edge lies at the zone-boundary point k = (0, 0.5, 0.5): 2.88 mₑ at 17° from the normal to the ac plane, 5.35 at 17° from a and 11000 normal to the ab plane, with a harmonic mean of 5.62. Their density-of-states mass, with all bands and valleys, is 5.40 mₑ. At the edge's own wavevector, the next band lies 0.33 eV lower. Among the states within 0.1 eV of the edge, that vertical distance falls to about 0.13 eV."]}, "run_times": {"this_property": ["r²SCAN single point with band energies, 5 runs (36 atoms, 24 k-points): from 26 s (bands at 55 k-points) to 60 s (bands at 265 k-points) on 16 vCPUs (AMD EPYC), summing to 3.9 min.", "BoltzTraP2, band interpolation and Boltzmann transport (36 atoms, 5 bands, 548 irreducible k-points): 5 s on 4 vCPUs (Intel Xeon).", "Together these used 62 vCPU-minutes."]}}